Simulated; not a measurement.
{"material": "A free film of polar orthorhombic (Pca2₁) ZrO2 with (110) faces, 4 layers of cations thick, at its crystal's own lattice, bare", "series": ["A free film of polar orthorhombic (Pca2₁) ZrO2 with (110) faces, at its crystal's own lattice, bare. What changes is the thickness.", "A free film of a compound in the phase polar orthorhombic (Pca2₁) with (110) faces, 4 layers of cations thick, at its crystal's own lattice, bare. What changes is the compound.", "A free film of ZrO2 with faces that come from the fluorite cube's {110}, 4 layers of cations thick, at its crystal's own lattice, bare. What changes is the phase and its face."], "method": "Plane-wave PAW DFT in VASP 6.6.1, with static nuclei and a 600 eV cutoff, on a neutral periodic film of Zr8O16 with 14 Å of vacuum and a dipole correction. It was cut from the crystal's r²SCAN+rVV10 structure (indexed on a cell of 5.273, 5.062 and 5.085 Å at 90.0°, 90.0° and 90.0°), with a face of 5.085 × 7.310 Å at 90.0°. Energies are on a 2×1 k-mesh that is shifted off Γ. Levels are on a 2×2 one with Γ, which can miss a band's edge, and so are HSE06's energies, as differences from r²SCAN+rVV10's. One-shot HSE06 is HSE06's energy and levels on r²SCAN+rVV10's orbitals, without self-consistency. There is no vibrational energy, substrate or electrode. The learned potential PET-MAD, with an electrostatic term of ours, relaxed 237 arrangements of a face on 1 cut between the layers of cations, with the inside held, and then 20 whole films. It also relaxed 5 starts made from the forms that like films take at another thickness or strain, in a smaller cell or in a like compound. With steps from PET-MAD, r²SCAN+rVV10 relaxed 2 structures, and this is the lowest that keeps the phase. The others ended -0.34 eV from it. No larger cell was searched, and no other phase unless this film or a like one fell into it. Every atom was free, with no symmetry. The other functionals' values are single points on that structure and on its crystal's. By our own marks, a film keeps its phase if at most a twentieth of its middle layers' bonds break, as few are new, and as vectors they lie within 0.35 Å of the crystal's on average. A bond that moves by over 1.2 Å counts as broken.", "known_errors": ["r²SCAN+rVV10's bare surface energies, as means over Wulff shapes, against 17 measured on oxides, nearly all by calorimetry on powders: 28% off on average (our mark is 25%), and 7 are too large in size; the changes between them are 79% off (mark 50%), and 37 of 49 go the right way. This missed our marks. The measurements disagree too: monoclinic ZrO2 has 3.45 J/m² by its heat of solution (Radha et al., 2009), and 1.93 by that of adsorbing water (Drazin and Castro, 2015).", "r²SCAN+rVV10's shifts of the outer atoms, against 18 from diffraction on TiO2, Al2O3, MgO and ZnO: 64% off on average (our mark is 40%), and 12 are too large in size; 16 of 18 have the right sign. This missed our marks.", "The crystals' ionisation energies in HSE06, one-shot or self-consistent, against 9 from photoemission on oxides and GaN: 7% off on average (our mark is 10%), and 3 are too large in size; the changes between them are 71% off (mark 50%), and 24 of 27 go the right way. This missed our marks.", "A search with twice the effort, from another seed, found a lower form, by over 0.02 J/m², in 0 of 40 bare films that keep their phase. The largest gain was 0.00 J/m², or 0% of their mean surface energy.", "The records give the forms so found, but a film with no such start may have missed as much.", "In PBEsol, Quantum ESPRESSO's energies for each area differ from VASP's by 1.1% on average, in 82 of our bare films.", "On average over the 319 of our bare ZrO2 films that had both, one-shot HSE06 differs from self-consistent HSE06 by 0.2% in the energy for each area, +0.05 eV (+0.6%) in the ionisation energy and +0.12 eV (+2.4%) in the gap."], "doubts": ["Some of these results are doubtful; see the notes after them."], "thickness_at_the_crystal's_density_nm": 0.73, "r²SCAN+rVV10_phase": "Of the 34 bonds that its middle has as cut, it has broken 0, and it has made 0 new. As vectors they lie 0.24 Å from the crystal's. The coordination there is 6.6. So it keeps its phase. It is only metastable, as another film that was found lies 0.34 eV a cell (43 meV per cation) lower in r²SCAN+rVV10, at the same lattice. Of the 34 bonds that that one's middle has as cut, it has broken 4, and it has made 3 new. As vectors they lie 0.74 Å from the crystal's. The coordination there is 6.4. So it has left its phase, as it was cut.", "energies": {"about": "The film's energy over that of its crystal, for the area of its two faces, so it's their mean.", "surface_energy_J_per_m2": {"r²SCAN+rVV10": 1.803, "r²SCAN": 1.579, "PBEsol": 1.45, "LDA": 1.646, "one-shot HSE06": 1.455, "HSE06": 1.453, "spread_as_percent_of_the_main_value": 20}, "the_compound's_usual_phase": "monoclinic (P2₁/c)", "the_film's_energy_over_that_phase's_crystal_meV_per_cation": {"r²SCAN+rVV10": 1080.5, "r²SCAN": 965.8, "PBEsol": 893.2, "LDA": 994.9, "one-shot HSE06": 906.3, "HSE06": 905.4}, "its_own_crystal's_part_of_that_meV_per_cation": {"r²SCAN+rVV10": 34.8, "r²SCAN": 50.0, "PBEsol": 52.3, "LDA": 40.1, "one-shot HSE06": 62.4, "HSE06": 62.7}}, "r²SCAN+rVV10_stress": {"about": "The film's stress beyond its crystal's, as the mean of its two faces. It's positive where a face would shrink, and x is along the cell's first axis.", "surface_stress_N_per_m": {"xx": -2.75, "yy": 0.9, "xy": -0.01}}, "r²SCAN+rVV10_polarisation": {"cations'_mean_shift_against_the_anions_along_x_y_and_the_normal_A": {"in_the_crystal": [-0.289, 0.0, 0.0], "in_the_film's_middle": [-0.25, 0.0, 0.0]}, "about_that_shift": "The film's is the crystal's, plus the mean change in each middle cation's offset from the centre of the 8 anions that are its nearest in the unstrained crystal.", "that_shift_in_the_middle_along_the_crystal's_as_percent_of_it": 87}, "levels_eV": {"the_top's_vacuum_over_the_bottom's": {"r²SCAN+rVV10": 0.0, "r²SCAN": 0.0, "PBEsol": 0.0, "LDA": 0.0, "HSE06": 0.0}, "about_the_edges": "Against the vacuum beside each face. The film's own edges are its last filled and first empty levels, wherever in the film they lie. The crystal's edges are those of the bulk, placed by the mean potential at the middle layers' cations, so they leave out surface states and confinement.", "the_film's_own_edges": {"r²SCAN+rVV10": {"top": {"ionisation_energy": 6.0, "electron_affinity": 1.91}, "bottom": {"ionisation_energy": 6.0, "electron_affinity": 1.92}, "gap": 4.09}, "one-shot HSE06": {"top": {"ionisation_energy": 6.75, "electron_affinity": 1.47}, "bottom": {"ionisation_energy": 6.75, "electron_affinity": 1.48}, "gap": 5.27}, "HSE06": {"top": {"ionisation_energy": 6.69, "electron_affinity": 1.52}, "bottom": {"ionisation_energy": 6.69, "electron_affinity": 1.52}, "gap": 5.17}}, "the_crystal's_edges": {"r²SCAN+rVV10": {"top": {"ionisation_energy": 6.13, "electron_affinity": 1.75}, "bottom": {"ionisation_energy": 6.13, "electron_affinity": 1.75}, "gap": 4.38}, "one-shot HSE06": {"top": {"ionisation_energy": 6.88, "electron_affinity": 1.27}, "bottom": {"ionisation_energy": 6.88, "electron_affinity": 1.27}, "gap": 5.61}, "HSE06": {"top": {"ionisation_energy": 6.81, "electron_affinity": 1.31}, "bottom": {"ionisation_energy": 6.81, "electron_affinity": 1.31}, "gap": 5.5}}}, "r²SCAN+rVV10_structure": {"about": "Coordinations are Hoppe's effective ones, with their weighted bond lengths. An anion's charge is Bader's, with its hydrogens'. A face's anions are those down to 1.2 Å under its outer layer of cations.", "space_group_within_0.05_A": "P2_1", "its_cut_leaves_two_like_faces": true, "the_crystal": {"coordination": 6.8, "bond_A": 2.148, "bader_charge_e": 2.68, "anions": ["4 O on 3 cations at 2.12 Å, -1.33 e", "4 O on 4 cations at 2.19 Å, -1.35 e"]}, "layers_of_cations_from_the_top": {"coordination": [5.3, 6.6, 6.6, 5.3], "bond_A": [2.074, 2.138, 2.138, 2.074], "bader_charge_e": [2.59, 2.66, 2.66, 2.59]}, "spacings_between_them_A": [1.236, 2.379, 1.236], "their_changes_from_the_crystal's_percent": [-22.8, 16.0, -22.8], "each_face's_anions_and_any_foreign_ones_inside": {"top": ["1 O on 2 cations at 2.00 Å, -1.25 e", "4 O on 3 cations at 2.11 Å, -1.32 e"], "bottom": ["1 O on 2 cations at 2.00 Å, -1.25 e", "4 O on 3 cations at 2.11 Å, -1.32 e"]}, "cell_A": [[5.085, 0.0, 0.0], [0.0, 7.31, 0.0], [0.0, 0.0, 19.8]], "fractional_positions": {"O": "0.5038 0.4858 0.6466; 0.0642 0.0888 0.6456; 0.9845 0.4721 0.6393; 0.5736 0.9680 0.6199; 0.0953 0.7585 0.5789; 0.4898 0.2556 0.5399; 0.5944 0.6514 0.5345; 0.9877 0.2513 0.5342; 0.4876 0.9614 0.4657; 0.0944 0.5611 0.4654; 0.9896 0.9569 0.4600; 0.5954 0.4540 0.4210; 0.0729 0.2445 0.3799; 0.4843 0.7404 0.3606; 0.5638 0.1239 0.3543; 0.0035 0.7267 0.3534", "Zr": "0.7388 0.7066 0.6234; 0.7556 0.2433 0.6215; 0.2458 0.4861 0.5621; 0.2341 0.0156 0.5580; 0.7342 0.1969 0.4420; 0.7456 0.7265 0.4378; 0.2555 0.9693 0.3784; 0.2386 0.5059 0.3766"}}, "notes_on_the_results": {"doubts": ["No barrier towards the lower film was calculated, so this one may only rest on a shoulder on the way there."]}, "run_times": ["a crystal's r²SCAN+rVV10 relaxation in VASP, with steps from PET-MAD, 10 runs (12 to 24 atoms): 274 to 1,537 s each on 16 vCPUs (AMD EPYC, Intel Xeon).", "a search of the faces with the learned potential PET-MAD, 2 runs (24 atoms): 104 to 154 s each on 16 vCPUs (AMD EPYC, Intel Xeon).", "a film's r²SCAN+rVV10 relaxation in VASP, with steps from PET-MAD, 2 runs (24 atoms): 262 to 265 s each on 8 vCPUs (AMD EPYC, Intel Xeon).", "relaxations with the learned potential PET-MAD, 3 runs (24 atoms): 24 to 49 s each on 8 vCPUs (AMD EPYC, Intel Xeon).", "a film's single points in VASP, in r²SCAN+rVV10, r²SCAN, PBEsol and the LDA, with Bader's charges by critic2 (24 atoms): 354 s on 8 vCPUs (AMD EPYC).", "a film's one-shot HSE06 single point in VASP, after one in r²SCAN+rVV10 (24 atoms): 198 s on 16 vCPUs (AMD EPYC).", "a film's HSE06 single point in VASP, after one in r²SCAN+rVV10 (24 atoms): 1,298 s on 16 vCPUs (AMD EPYC).", "a crystal's single points in VASP, in r²SCAN+rVV10, r²SCAN, PBEsol and the LDA, with Bader's charges by critic2 (12 atoms): 159 s on 8 vCPUs (AMD EPYC).", "a crystal's one-shot HSE06 single point in VASP, after one in r²SCAN+rVV10, 3 runs (12 atoms): 171 to 278 s each on 8 vCPUs (AMD EPYC).", "a crystal's HSE06 single point in VASP, after one in r²SCAN+rVV10, 3 runs (12 atoms): 888 to 1,197 s each on 32 vCPUs (AMD EPYC).", "a crystal's single points in VASP, in r²SCAN+rVV10, r²SCAN, PBEsol and the LDA, with Bader's charges by critic2, 2 runs (12 atoms): 179 to 240 s each on 16 vCPUs (AMD EPYC).", "a crystal's r²SCAN+rVV10 relaxation in VASP, with steps from PET-MAD, 2 runs (12 atoms): 330 to 446 s each on 8 vCPUs (Intel Xeon)."]}